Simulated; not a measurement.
{"formula": "Sr4HgTl3", "space_group": "I4/mmm", "property": "orbital make-up of the electronic states", "method": {"name": "r²SCAN, with Löwdin's projections of the states", "program": "our DFT code", "known_error": "In our tests on 61 crystals, our DFT code and VASP agreed within 0.05 eV on a centre and 1 point on a share nine times in ten, but another choice of orbitals often changes a share by 10 to 60% of itself, and typically moves a centre by 0.1 eV, or by 0.3 for an early metal's d and 0.7 for a metal's p."}, "notes": ["Our DFT code projects the states on free atoms' orbitals, made orthogonal by Löwdin's method, and our own script averages over energy, so counts and shares are approximate.", "A shell's centre is the mean energy of the middle 80% of its filled states, over all its element's atoms, and its marks are the means around their 10% and 90% points. Its count includes its share of the bonds, so a formally empty shell has one too.", "Energies are from the Fermi level, and states are counted down to −17 eV. A shell may have gaps between its marks, so its centre is a mean and needn't be a level. Weight in a distant band can pull a mark far out, and the centre too.", "Densities of states are of both spins, and are converged to about 5%, except beside narrow peaks and in dips. Those at the Fermi level are averaged over about 0.1 eV, so beside a steep edge they take in its tail.", "The rest of the states lies in shells that aren't named, such as most elements' outer s, or in no orbital, as between the atoms. Most metals' empty p shells aren't projected on, so their neighbours' counts and shares take in part of that weight.", "The empty d shell of Sr is projected on for the shares, and not for the counts.", "The d shell of Sr is wide enough to take in part of the neighbours' states, so its weight at the Fermi level can be too high.", "These states are calculated without spin–orbit coupling, which would split Hg 5d and Tl 6p."], "structure": {"cell": {"a": 5.745, "c": 16.037}, "sites": [["Sr", "8g", 0, 0.5, 0.1224], ["Hg", "2a", 0, 0, 0], ["Tl", "2b", 0, 0, 0.5], ["Tl", "4e", 0, 0, 0.2513]], "relaxed_in": "r²SCAN", "starting_structure": "a calculated one from the Alexandria database"}, "values": {"filled_shells": {"Hg 5d": {"electrons_per_atom": 10.0, "centre_eV": -7.47, "lower_mark_eV": -7.5, "upper_mark_eV": -7.4}, "Tl 6s": {"electrons_per_atom": 1.7, "centre_eV": -6.48, "lower_mark_eV": -7.4, "upper_mark_eV": -4.4}, "Tl 6p": {"electrons_per_atom": 2.8, "centre_eV": -1.09, "lower_mark_eV": -3.2, "upper_mark_eV": -0.3}}, "states_at_the_fermi_level_per_eV_per_atom": 0.58, "mean_states_per_eV_per_atom_in_ranges_from_the_fermi_level": {"−1.5 to 0 eV": 0.72, "−0.3 to 0 eV": 0.56, "0 to 0.3 eV": 0.47, "0 to 1.5 eV": 0.51}, "shares_at_the_fermi_level_percent": {"Tl 6p": 51, "Sr 4d": 36, "Tl 6s": 3, "the rest": 10}, "states_at_the_fermi_level_per_eV_per_atom_of_its_element": {"Sr 4d": 0.42, "Hg 5d": 0.018, "Tl 6s": 0.045, "Tl 6p": 0.79}}, "ground_state": {"method": "r²SCAN", "program": "our DFT code", "energy_above_hull_meV_per_atom": 0, "magnetic_order": "none"}, "notes_on_the_results": {"notes": ["Within 1.5 eV of the Fermi level the density of states, per eV and atom and averaged over about 0.1 eV, is highest (0.98) at −1.05 eV. It stays above half of that from −1.48 to +0.13 eV. Within 1.5 eV of the Fermi level it is lowest (0.33) at +0.25 eV."]}, "run_times": {"this_property": ["Our DFT code, r²SCAN single point with density of states, 2 runs (8 atoms, 7×7×7 k-mesh, 12×12×12 k-mesh for the density of states): 11 to 33 s each on 16 vCPUs.", "Of these, the runs added for the analysis of the shells (methods run: r²SCAN) used 8.8 vCPU-minutes.", "Of these, the runs added for the analysis of the Fermi level (methods run: r²SCAN) used 2.9 vCPU-minutes.", "A calculation may also rest on runs that weren't added for it."]}}